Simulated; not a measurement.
{"formula": "TiTaNb", "space_group": "P3m1", "property": "magnetic ground state among collinear orders", "method": {"name": "r²SCAN", "program": "dft", "known_error": "On metals with no moment on V to Ni or in an f shell in our tests, it told rightly whether a magnet has a net moment or is an antiferromagnet in 4 of 7, gave moments to 7 of 18 that have no magnetic order, and made weak magnets' moments several times too large. Its competing phases and elements may have used any of our builds. Put on one zero, their energies agreed within 0.13 meV per atom in nine of ten, but about one magnetic run in fifty ended in another state."}, "notes": ["The moments are spins alone, and a site's is that within a sphere whose radius is about 0.4 of its atom's shortest bond.", "The values with spin–orbit coupling rest on a further run, with no atom moved and the spins started along c. All the others leave it out."], "caution": "Some of these results are doubtful; see the notes after them.", "values": {"magnetic_order": "antiferromagnetic", "kind_of_order_is_decided_in_this_method": false, "net_moment_μB_per_formula_unit": 0.0, "site_moments_μB": {"Ti": [0.32, -0.32], "Ta": [0.14, -0.14], "Nb": [0.13, -0.13]}, "with_spin_orbit": {"sizes_of_spin_moments_μB": {"Ti": 0.33}}, "without_it_on_the_same_k_points": {"sizes_of_spin_moments_μB": {"Ti": 0.34}}, "list_of_orders": [{"order": "the ground state's order (spins opposed in all of the Ti–Ti pairs at 2.85 Å)", "energy_meV_per_magnetic_atom": -1.3}, {"order": "no moments", "energy_meV_per_magnetic_atom": 0}]}, "structure": {"cell": {"a": 4.631, "c": 2.865}, "sites": [["Ti", "1a", 0, 0, 0], ["Ta", "1b", "1/3", "2/3", 0.3905], ["Nb", "1c", "2/3", "1/3", 0.6703]], "relaxed_in": "r²SCAN", "starting_structure": "a calculated one from the Alexandria database"}, "ground_state": {"method": "r²SCAN", "program": "dft", "energy_above_hull_meV_per_atom": 35}, "notes_on_the_results": {"notes": ["By their coarse meshes of k-points, the list's energies can be several meV off.", "The magnetic order is undecided, since the lowest states are too close to rank with confidence. The values are for one of them. Spins are opposed in all of the Ti–Ti pairs at 2.86 Å. The spins form alternating (001) layers, 2.9 Å apart. DFT often gives a metal weak moments that the real one lacks, so this one's may not be real.", "This is the lowest state found from nine collinear starts. The list's distances and energies, per Ti, are from rougher runs with fewer k-points, on the structure relaxed from parallel spins. With the two compared states relaxed and with the full k-points, this state lies 3.6 meV per Ti below the state without moments."]}}